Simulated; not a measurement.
{"formula": "Mg2Ru5AlP2", "space_group": "P4/mbm", "property": "electric field gradients and quadrupole couplings", "method": {"name": "r²SCAN", "program": "dft", "known_error": "In our tests on 74 crystals, 83 quadrupole couplings of various elements lay typically 10% from the measured ones, and within 25% four times in five, though small ones can be far off."}, "notes": ["The gradients are for atoms at rest. Vzz is the tensor's principal value of largest size. A coupling is the size of eQVzz/h, for the isotope's tabulated quadrupole moment Q (Stone, IAEA, INDC(NDS)-0833, 2021). A site's number counts its element's sites in the structure's order."], "caution": "Some of these results are doubtful; see the notes after them.", "values": {"sites": {"Mg": {"Vzz_1e21_V_per_m2": 0.56, "asymmetry": 0.18, "isotope": "25Mg", "quadrupole_coupling_size_MHz": 2.67, "highest_NQR_line_MHz": 0.797}, "Ru1": {"Vzz_1e21_V_per_m2": 3.89, "asymmetry": 0.44, "isotope": "101Ru", "quadrupole_coupling_size_MHz": 43.3, "highest_NQR_line_MHz": 12.5}, "Ru2": {"Vzz_1e21_V_per_m2": -1.24, "asymmetry": 0.88, "isotope": "101Ru", "quadrupole_coupling_size_MHz": 13.8, "highest_NQR_line_MHz": 3.73}, "Al": {"Vzz_1e21_V_per_m2": 1.12, "asymmetry": 0.0, "Vzz_axis": "along c", "isotope": "27Al", "quadrupole_coupling_size_MHz": 3.97, "highest_NQR_line_MHz": 1.19}, "P": {"Vzz_1e21_V_per_m2": 1.54, "asymmetry": 0.41}}}, "structure": {"cell": {"a": 9.661, "c": 3.049}, "sites": [["Mg", "4g", 0.1725, 0.6725, 0], ["Ru", "2c", 0, 0.5, 0.5], ["Ru", "8j", 0.0723, 0.2061, 0.5], ["Al", "2a", 0, 0, 0], ["P", "4g", 0.3691, 0.8691, 0]], "relaxed_in": "r²SCAN", "starting_structure": "a calculated one from the Alexandria database"}, "ground_state": {"method": "r²SCAN", "program": "dft", "energy_above_hull_meV_per_atom": 33, "magnetic_order": "none"}, "notes_on_the_results": {"notes": ["By Löwdin's projections, Al's p orbital along the axis of Vzz holds 0.70 electrons, and the two across it 0.85 each on average. These counts move charge from anions to cations, so they compare only between sites with like neighbours, and to about 0.03 electron. In our tests an imbalance of under 0.2 electron followed the gradient poorly.", "At Mg, Ru1, Ru2 and P, a coarser mesh of k-points may change the gradient by up to a quarter, or by 0.04 × 10²¹ V/m² where it is small.", "Where the asymmetry is near 1, Vzz's sign and axis say little."]}, "run_times": {"this_property": ["r²SCAN single point with electric field gradients, 2 runs (20 atoms): 16 s (324 k-points) and 26 s (650 k-points) on 16 vCPUs (Intel Xeon).", "r²SCAN single point (20 atoms, 324 k-points): 23 s on 16 vCPUs (Intel Xeon).", "Together these used 17 vCPU-minutes."]}}